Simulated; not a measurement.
{"title": "AsH₂C(CH₃)₃(g) → AsHC(CH₃)₃* + H*, at the two atoms of one dimer (bare As and bare As) on GaAs(001)-c(4×4)β", "sort": "dissociative adsorption", "process": "epitaxy on GaAs from the vapour, or its doping, pretreatment or contamination", "equation": "AsH₂C(CH₃)₃(g) → AsHC(CH₃)₃* + H*", "surface": "GaAs(001)-c(4×4)β: blocks of three As dimers on a whole layer of As. It is clean. The site is the two atoms of one dimer (As and As), which are bare. That dimer is the middle one of its block. In the equation, * marks a group on the surface.", "molecules": ["tert-butylarsine"], "series": [{"series": "dissociative adsorption, as the reaction changes (crystal: GaAs; face: (001)-c(4×4)β; cover of the other sites: none; at the two atoms of one dimer (bare As and bare As))", "what_changes": "the reaction", "here": "AsH₂C(CH₃)₃(g) → AsHC(CH₃)₃* + H*"}, {"series": "dissociative adsorption, as the crystal changes (reaction: AsH₂C(CH₃)₃(g) → AsHC(CH₃)₃* + H*; face: (001)-c(4×4)β; cover of the other sites: none; at the two atoms of one dimer (bare As and bare As))", "what_changes": "the crystal", "here": "GaAs"}, {"series": "dissociative adsorption, as the face changes (reaction: AsH₂C(CH₃)₃(g) → AsHC(CH₃)₃* + H*; crystal: GaAs; cover of the other sites: none)", "what_changes": "the face", "here": "(001)-c(4×4)β, at the two atoms of one dimer (bare As and bare As)"}], "method": {"slab": "The slab has 8 atomic layers, and was built at the bulk's r²SCAN+rVV10 lattice constants. Its lowest two layers are held, as is the underside's ending of H on three dangling bonds in four. The top's reconstruction and cover were chosen, and weren't tested against others. For this record DFT relaxed all but the 28 held atoms of the slab's 74 (Ga₂₄As₃₈H₁₂), in a periodic cell of 11.30 by 11.30 Å at 90° (1.28 nm²) that is 30 Å high.", "dft": "Plane-wave PAW DFT in our DFT code, with a cutoff of 510 eV (around which the plane waves fade out), a 2×2 mesh of k-points shifted from Γ by 0.5 and 0.5 of a step, Gaussian smearing of 0.02 eV and a dipole correction. Each gas is one molecule in a box, at the same cutoff. Structures were converged on r²SCAN+rVV10's own forces, to 0.03 eV/Å unless a doubt says otherwise, by our optimiser, in which a learned potential only chooses the next point. Each energy is then a single point with a search for lower electronic states, magnetic ones included. The values in HSE06-D3(BJ), rev-vdW-DF2 and RPBE are such single points on r²SCAN+rVV10's structures, and not those methods' own minima or saddles. RPBE has no dispersion term, so can put a state that dispersion binds, as it does a large adsorbed molecule, far too high.", "search": "Paths were searched with the potential PET-MAD (PET-MAD-S 1.6, learned from r²SCAN without spin), with D3(BJ) added. From 2 choices of reacting atoms it relaxed 112 poses with the bonds half made, tried to climb from 19 of them to saddles, and drove the bonds from 10 other starts, and found 9 paths, repeats included. 5 of the lowest paths were then tried in DFT. The record gives one that runs downhill from the gas if there is one, and otherwise the lowest, preferring those without side reactions. Each saddle has a negative curvature in DFT, and was followed down on both sides. A lower path, or another reaction altogether, may exist. Any barrier between the gas and the path's start wasn't searched for in DFT.", "zero_point_terms": "They are harmonic, from the vibrations of 10 atoms at and around the reacting bonds, with all the others held. Each is for r²SCAN+rVV10's own states, and needn't suit a method whose value is between others. None is given for a value whose free molecule isn't wholly among those atoms.", "warnings": "The optimiser's points go through the program's interface for dynamics, which can warn of a trajectory's energy whenever the search jumps to an unrelated structure. A real change of electronic state at a given structure shows against its single point, and is then listed as a doubt."}, "known_errors": ["This sort of step missed our check against measurements. Against 3 measured activation energies of hydrides' and HCl's sticking on Si(001) and Ge(001), with zero-point terms added and the lowest of our mechanisms for each, r²SCAN+rVV10 was off by 0.33 eV on average (98% of their mean size), and too low in each. On the same structures the error was 0.26 eV (77%) in HSE06-D3(BJ), 0.21 eV (62%) in rev-vdW-DF2, 0.19 eV (57%) in RPBE. An apparent activation energy of sticking is only a rough measure of the saddle's energy from the gas.", "In 94 random steps of this kind, a second search with two to four times the tries found a path more than 0.1 eV lower, or one with no barrier, in 6, where barriers averaged 1.0 eV. Six slower ones hadn't ended, and neither search can find a mechanism that wasn't among its routes.", "On our structures, mostly of non-metals, VASP's single points repeated 133 of r²SCAN+rVV10's barriers to 0.008 eV on average (1% of their mean size), and 159 reaction energies to 0.012 eV (1%). A finer k-mesh moved such values by under 0.01 eV on average (under 1%), and by 0.17 eV at most.", "Energies are electronic ones, extrapolated to no smearing, with no zero-point, thermal or entropy terms and no spin–orbit coupling. They hold for this slab and coverage, and the slab's size wasn't varied for this case."], "doubts": ["Some of these results are doubtful; see the notes after them."], "reacting_bonds": {"site_and_mechanism": "AsHC(CH₃)₃ goes to a surface As atom and H to the other", "bonds_to_form": ["As75–As4", "H89–As6"], "bonds_to_break": ["As75–H89"], "bonds_free_to_break_or_stay": ["As4–As6"]}, "outcome": "One saddle was found on the path.", "values": [{"quantity": "barrier", "definition": "The energy of the saddle less that of the adsorbed complex. The path itself starts 0.16 eV above the latter, and no barrier between those two was calculated.", "eV": {"r²SCAN+rVV10": 1.68, "HSE06-D3(BJ)": 1.77, "rev-vdW-DF2": 1.58, "RPBE": 1.74}, "agreement": "The slab's 3 methods with dispersion span 0.19 eV, or 11% of r²SCAN+rVV10's value.", "zero_point_term_to_add_eV": {"r²SCAN+rVV10": -0.1}}, {"quantity": "saddle's energy from the gas", "definition": "The energy of the saddle less that of the reactants apart. It's negative where the saddle lies below the gas's level.", "eV": {"r²SCAN+rVV10": 1.19, "HSE06-D3(BJ)": 1.05, "rev-vdW-DF2": 1.12, "RPBE": 1.99}, "agreement": "The slab's 3 methods with dispersion agree on the sign, and span 0.14 eV, or 12% of r²SCAN+rVV10's value. RPBE, without dispersion, has the same sign as r²SCAN+rVV10."}, {"quantity": "reverse barrier", "definition": "The energy of the saddle less that of the path's end.", "eV": {"r²SCAN+rVV10": 0.78, "HSE06-D3(BJ)": 0.88, "rev-vdW-DF2": 0.66, "RPBE": 0.6}, "agreement": "The slab's 3 methods with dispersion span 0.22 eV, or 28% of r²SCAN+rVV10's value.", "zero_point_term_to_add_eV": {"r²SCAN+rVV10": -0.08}}, {"quantity": "largest rise", "definition": "Each method's own largest rise from one state to a later one, between the reactants and the products, among the states that it calculated. In r²SCAN+rVV10 it's from the adsorbed complex to the saddle.", "eV": {"r²SCAN+rVV10": 1.68, "HSE06-D3(BJ)": 1.77, "rev-vdW-DF2": 1.58, "RPBE": 1.99}, "agreement": "The slab's 3 methods with dispersion span 0.19 eV, or 11% of r²SCAN+rVV10's value.", "zero_point_term_to_add_eV": {"r²SCAN+rVV10": -0.1}}, {"quantity": "adsorption energy", "definition": "The energy of the adsorbed complex less that of the reactants apart. It's negative where the gas binds, before it reacts. Only places near the reacting sites were searched.", "eV": {"r²SCAN+rVV10": -0.49, "HSE06-D3(BJ)": -0.72, "rev-vdW-DF2": -0.46, "RPBE": 0.25}, "agreement": "The slab's 3 methods with dispersion agree on the sign, and span 0.26 eV, or 53% of r²SCAN+rVV10's value. RPBE, without dispersion, has the opposite sign to r²SCAN+rVV10."}, {"quantity": "reaction energy", "definition": "The energy of the path's end less that of the reactants apart. It's negative where the step releases energy. The product is the minimum in which this path ends, and may not be the lowest.", "eV": {"r²SCAN+rVV10": 0.4, "HSE06-D3(BJ)": 0.17, "rev-vdW-DF2": 0.46, "RPBE": 1.4}, "agreement": "The slab's 3 methods with dispersion agree on the sign, and span 0.29 eV, or 72% of r²SCAN+rVV10's value. RPBE, without dispersion, has the same sign as r²SCAN+rVV10."}, {"quantity": "reaction energy to the lowest product found", "definition": "The same equation's energy, to the lowest product of a separate search over sites and conformers, which a learned potential proposed and DFT relaxed. No path to that product was calculated. This case's series take this value. Its route or site, before it relaxed: AsHC(CH₃)₃ goes to a surface As atom and H to the other. In it As4 is bonded to As75, As10 and As11; As6 is bonded to H89, As14 and As12; As75 is bonded to H90, C76 and As4; H89 is bonded to As6.", "eV": {"r²SCAN+rVV10": -0.7, "HSE06-D3(BJ)": -0.96, "rev-vdW-DF2": -0.54, "RPBE": 0.25}, "agreement": "The slab's 3 methods with dispersion agree on the sign, and span 0.42 eV, or 60% of r²SCAN+rVV10's value. RPBE, without dispersion, has the opposite sign to r²SCAN+rVV10."}], "rate_constants": {"about": "log₁₀ of rates in s⁻¹ over one saddle at one site, by harmonic transition-state theory. Each takes its method's energies, and r²SCAN+rVV10's quantum vibrations of the atoms that the zero-point terms cover, with those under 50 cm⁻¹ raised to that. The spread is that of the methods with dispersion. It isn't the whole error, since tunnelling, other paths, anharmonic motion and the other atoms' entropy are left out. None is given where a barrier is too low for the theory, or from a molecule that the method binds by under 3kT. They haven't been checked against measurements, and aren't rates of growth or etching.", "tables": [{"of": "From the adsorbed complex over the saddle. The molecule can desorb instead, so this doesn't rank gases by how readily they react.", "rates": [{"celsius": 400, "log10_per_second": {"r²SCAN+rVV10": 0.6, "HSE06-D3(BJ)": -0.1, "rev-vdW-DF2": 1.4, "RPBE": null}, "spread_in_decades": 1.5}, {"celsius": 550, "log10_per_second": {"r²SCAN+rVV10": 2.8, "HSE06-D3(BJ)": 2.3, "rev-vdW-DF2": 3.4, "RPBE": null}, "spread_in_decades": 1.1}, {"celsius": 700, "log10_per_second": {"r²SCAN+rVV10": 4.3, "HSE06-D3(BJ)": 3.9, "rev-vdW-DF2": 4.9, "RPBE": null}, "spread_in_decades": 1.0}]}, {"of": "Backwards from the path's end over the saddle.", "rates": [{"celsius": 400, "log10_per_second": {"r²SCAN+rVV10": 7.4, "HSE06-D3(BJ)": 6.7, "rev-vdW-DF2": 8.4, "RPBE": 8.8}, "spread_in_decades": 1.7}, {"celsius": 550, "log10_per_second": {"r²SCAN+rVV10": 8.5, "HSE06-D3(BJ)": 7.8, "rev-vdW-DF2": 9.2, "RPBE": 9.6}, "spread_in_decades": 1.4}, {"celsius": 700, "log10_per_second": {"r²SCAN+rVV10": 9.1, "HSE06-D3(BJ)": 8.6, "rev-vdW-DF2": 9.8, "RPBE": 10.1}, "spread_in_decades": 1.2}]}]}, "states": {"about": "All of these are r²SCAN+rVV10's, unless a key names another method. An atom's number is its place in the cell, and a bonded neighbour is any atom within about 1.3 times the sum of the covalent radii, which at a saddle can be a mere contact. Energies count from the surface before the step, with any arriving gas far away. An imaginary wavenumber is from DFT's curvature along a direction that the optimiser's model gave, so its size is a lower limit. Stiff vibrations are the harmonic ones above 1300 cm⁻¹, of the atoms around the reacting bonds alone. Bader's charges are left out where their basins were doubtful, and on a slab with covalent bonds between like atoms, where their signs can mislead. Löwdin's are on another scale, and are too positive by the electrons that their orbitals miss, as their mean shows. A slab's gap and edges are those of the whole thin slab at its k-points, surface states and underside included, so they aren't the material's own. Those points omit Γ, so they can overstate even the slab's gap, and serve only to compare states. Where a molecule has no bound empty level, its LUMO is a state of its box. The dipole is the whole cell's, and is positive where its positive end is on top.", "in_order": [{"state": "the surface before the step", "is": "a minimum", "lengths_Å": {"As4–As6": 2.57}, "bonded_neighbours_Å": {"As4": "As10 2.50, As11 2.50, As6 2.57", "As6": "As12 2.50, As14 2.50, As4 2.57"}, "loewdin_charges_e": {"As4": 0.08, "As6": 0.08, "mean of all atoms": 0.03}, "gap_eV": {"r²SCAN+rVV10": 1.23, "HSE06-D3(BJ)": 1.66}, "band_edges_from_the_vacuum_eV": {"r²SCAN+rVV10": {"highest_filled": -5.29, "lowest_empty": -4.06}, "HSE06-D3(BJ)": {"highest_filled": -5.5, "lowest_empty": -3.84}}, "dipole_e_Å": -0.42}, {"state": "the arriving gas", "is": "a molecule of AsC₄H₁₁", "lengths_Å": {"As75–H89": 1.52}, "stiff_vibrations_per_cm": [2159, 2173], "bonded_neighbours_Å": {"As75": "H90 1.52, H89 1.52, C76 2.01", "H89": "As75 1.52"}, "loewdin_charges_e": {"As75": 0.2, "H89": 0.0, "mean of all atoms": 0.03}, "homo_lumo_gap_eV": {"r²SCAN+rVV10": 5.76, "HSE06-D3(BJ)": 5.99}}, {"state": "the adsorbed complex", "is": "a minimum off the path, the lowest that was found with the gas whole, which may lie at another site", "energy_eV": -0.49, "lengths_Å": {"As75–H89": 1.52, "As75–As6": 3.66, "As75–As13": 3.84}, "stiff_vibrations_per_cm": [2150, 2162], "bonded_neighbours_Å": {"As6": "As12 2.50, As14 2.50, As4 2.57", "As13": "Ga15 2.45, Ga21 2.45, As5 2.48", "As75": "H89 1.52, H90 1.52, C76 2.01", "H89": "As75 1.52"}, "loewdin_charges_e": {"As6": 0.08, "As13": -0.08, "As75": 0.19, "H89": 0.0, "mean of all atoms": 0.03}, "gap_eV": {"r²SCAN+rVV10": 1.2, "HSE06-D3(BJ)": 1.64}, "dipole_e_Å": -0.25}, {"state": "the path's start", "is": "a minimum", "energy_eV": -0.33, "lengths_Å": {"As75–As4": 4.37, "H89–As6": 3.65, "As75–H89": 1.53, "As4–As6": 2.57}}, {"state": "the saddle", "is": "a saddle", "energy_eV": 1.19, "lengths_Å": {"As75–As4": 2.75, "H89–As6": 1.79, "As75–H89": 1.94, "As4–As6": 2.51}, "angles_deg": {"H89–As75–As4": 57, "As6–As4–As75": 83, "As75–H89–As6": 137, "As4–As6–H89": 64}, "imaginary_wavenumber_per_cm": 312, "stiff_vibrations_per_cm": [2133], "bonded_neighbours_Å": {"As4": "As10 2.50, As6 2.51, As11 2.55, As75 2.75", "As6": "H89 1.79, As12 2.49, As4 2.51, As14 2.75", "As75": "H90 1.53, H89 1.94, C76 2.05, As4 2.75", "H89": "As6 1.79, As75 1.94"}, "loewdin_charges_e": {"As4": 0.14, "As6": 0.14, "As75": 0.28, "H89": -0.06, "mean of all atoms": 0.03}, "gap_eV": {"r²SCAN+rVV10": 0.79, "HSE06-D3(BJ)": 1.19}, "dipole_e_Å": 0.03}, {"state": "the path's end", "is": "a minimum", "energy_eV": 0.4, "lengths_Å": {"As75–As4": 2.47, "H89–As6": 1.56, "As75–H89": 3.0, "As4–As6": 2.52}, "stiff_vibrations_per_cm": [1927, 2138], "bonded_neighbours_Å": {"As4": "As75 2.47, As10 2.49, As6 2.52, As11 2.55", "As6": "H89 1.56, As12 2.48, As4 2.52", "As75": "H90 1.53, C76 2.01, As4 2.47", "H89": "As6 1.56"}, "loewdin_charges_e": {"As4": 0.23, "As6": 0.17, "As75": 0.26, "H89": -0.03, "mean of all atoms": 0.03}, "gap_eV": {"r²SCAN+rVV10": 0.74, "HSE06-D3(BJ)": 1.17}, "dipole_e_Å": 0.13, "other_bonds_since_the_reactants": "As6–As14 parted"}]}, "structures": {"about": "Positions in Å of the reacting groups and the atoms that hold them, with the vacuum along +z. The slab is periodic in its plane, so two bonded atoms may be printed a cell apart. The minima and saddles are r²SCAN+rVV10's.", "the path's start": "As4 6.20 6.21 16.72; As6 8.02 8.02 16.74; As10 7.18 4.41 15.28; As11 4.41 7.18 15.27; As12 9.81 7.06 15.28; As14 7.06 9.81 15.28; As75 7.87 4.39 20.32; C76 6.04 3.54 20.32; C77 6.00 2.62 21.54; H78 5.04 2.09 21.56; H79 6.79 1.87 21.51; H80 6.09 3.19 22.47; C81 4.93 4.58 20.39; H82 3.95 4.08 20.37; H83 4.99 5.17 21.31; H84 4.97 5.27 19.54; C85 5.91 2.71 19.04; H86 4.95 2.17 19.05; H87 5.90 3.35 18.15; H88 6.71 1.98 18.94; H89 7.53 5.46 19.29; H90 7.55 5.34 21.47", "the saddle": "As4 6.28 6.22 16.67; As6 8.17 7.85 16.95; As10 7.22 4.36 15.28; As11 4.37 7.20 15.29; As12 9.87 7.01 15.35; As14 7.10 9.81 15.34; As75 7.12 5.37 19.15; C76 5.21 4.72 19.51; C77 5.36 4.24 20.96; H78 4.40 3.83 21.30; H79 6.11 3.45 21.05; H80 5.63 5.06 21.64; C81 4.16 5.81 19.42; H82 3.18 5.39 19.68; H83 4.36 6.65 20.08; H84 4.07 6.20 18.40; C85 4.90 3.57 18.58; H86 3.97 3.07 18.89; H87 4.75 3.90 17.55; H88 5.69 2.81 18.58; H89 8.26 6.35 17.92; H90 6.88 6.76 19.73", "the path's end": "As4 6.24 6.09 16.59; As6 8.27 7.46 17.22; As10 7.24 4.21 15.30; As11 4.39 7.27 15.29; As12 9.88 6.93 15.42; As14 7.16 9.87 15.49; As75 5.98 5.50 18.97; C76 4.10 4.84 19.26; C77 4.03 4.71 20.78; H78 3.05 4.30 21.05; H79 4.79 4.02 21.17; H80 4.14 5.67 21.29; C81 3.03 5.80 18.76; H82 2.05 5.39 19.00; H83 3.11 6.78 19.23; H84 3.08 5.92 17.68; C85 4.00 3.49 18.59; H86 3.03 3.03 18.81; H87 4.06 3.58 17.50; H88 4.78 2.80 18.92; H89 8.71 6.13 17.89; H90 5.69 6.96 19.28"}, "notes_on_the_results": {"doubts": ["By the path's end, As6–As14 parted too. The equation doesn't show that, and the energies include it."]}, "run_times": ["relaxations with the learned potential PET-MAD and D3(BJ) (74 atoms): 26 s on 8 vCPUs (AMD EPYC).", "search for the step's paths with the learned potential PET-MAD and D3(BJ) (90 atoms): 1,028 s on 16 vCPUs (Intel Xeon).", "r²SCAN+rVV10 relaxation in our DFT code, with the learned potential PET-MAD choosing the steps, 7 runs (74 to 90 atoms): 59 to 570 s each on 16 vCPUs (AMD EPYC, Intel Xeon).", "r²SCAN+rVV10 single point in our DFT code, with a search for lower electronic states, 10 runs (74 to 90 atoms): 150 to 725 s each on 16 vCPUs (AMD EPYC, Intel Xeon, Intel Xeon 6975P-C).", "r²SCAN+rVV10 relaxation of a molecule in our DFT code, with the learned potential PET-MAD choosing the steps (16 atoms): 36 s on 8 vCPUs (AMD EPYC).", "r²SCAN+rVV10 single point of a molecule in our DFT code, with a search for lower electronic states (16 atoms): 24 s on 8 vCPUs (AMD EPYC).", "r²SCAN+rVV10 search for saddles and their ends in our DFT code, with the learned potential PET-MAD choosing the steps (90 atoms): 4,246 s on 16 vCPUs (Intel Xeon).", "rev-vdW-DF2 single point of a molecule in our DFT code, with a search for lower electronic states (16 atoms): 18 s on 8 vCPUs (AMD EPYC).", "RPBE single point of a molecule in our DFT code, with a search for lower electronic states (16 atoms): 15 s on 8 vCPUs (AMD EPYC).", "HSE06-D3(BJ) single point of a molecule in our DFT code, with a search for lower electronic states (16 atoms): 27 s on 8 vCPUs (AMD EPYC).", "rev-vdW-DF2 single point in our DFT code, with a search for lower electronic states, 2 runs (74 to 90 atoms): 109 to 187 s each on 16 vCPUs (AMD EPYC, Intel Xeon).", "RPBE single point in our DFT code, with a search for lower electronic states, 2 runs (74 to 90 atoms): 70 to 168 s each on 16 vCPUs (AMD EPYC, Intel Xeon).", "HSE06-D3(BJ) single point in our DFT code, with a search for lower electronic states (74 atoms): 862 s on 16 vCPUs (AMD EPYC).", "rev-vdW-DF2 single points on 3 structures in our DFT code, with a search for lower electronic states (90 atoms): 659 s on 16 vCPUs (Intel Xeon).", "RPBE single points on 3 structures in our DFT code, with a search for lower electronic states (90 atoms): 572 s on 16 vCPUs (AMD EPYC).", "HSE06-D3(BJ) single points on 3 structures in our DFT code, with a search for lower electronic states (90 atoms): 80 s on one H100.", "r²SCAN+rVV10 force constants by finite differences in our DFT code, 4 runs (74 to 90 atoms): 1,008 to 2,549 s each on 16 vCPUs (Intel Xeon).", "r²SCAN+rVV10 force constants by finite differences in our DFT code (16 atoms): 74 s on 8 vCPUs (AMD EPYC).", "search for the lowest product with the learned potential PET-MAD and D3(BJ) (90 atoms): 468 s on 16 vCPUs (AMD EPYC).", "HSE06-D3(BJ) single point in our DFT code, with a search for lower electronic states (90 atoms): 27 s on one H100.", "ωB97M-V single point in our DFT code, with a search for lower electronic states (90 atoms): 72 s on one H100."]}